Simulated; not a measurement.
{"formula": "SrEuH2Br2", "space_group": "P4mm", "property": "magnetocrystalline anisotropy and orbital moments", "method": {"name": "r²SCAN with spin–orbit coupling, in the projected form, by second variation, and then self-consistently", "program": "dft", "known_error": "On insulators of Gd and Eu in our tests, the results that passed our checks missed the measured anisotropy by up to 0.4 meV for each such atom. r²SCAN has no unique form for spins that can tilt. On 60 random magnets with small cells, in the DFT code but with older PAW data and coarser k-meshes, the spin–orbit part in its multicollinear form, which we trust less, differed from the projected form's by a median of 21%, and had the other sign for 6."}, "notes": ["These values belong to the calculated collinear order, which may well not be the real one, and another order would have others.", "The anisotropy field is 2K/M, the magnetic hardness is √(K/μ₀M²), and the bound on the energy product is for a coercivity as large as that field.", "A half-filled f shell has next to no orbital moment, so its own anisotropy is small. In our tests on gadolinium and on compounds of it and of europium, the results that passed our checks missed the measured anisotropy by up to 0.4 meV for each such atom in insulators, in r²SCAN, and by up to 1.8 in metals, in PBEsol. Semilocal functionals put europium's filled f levels too high, so where they come near the Fermi level the miss can be larger. In our tests on its compounds they mostly came so near that no result passed them.", "The anisotropy is for 0 K, and includes the dipolar energy. We haven't tested the orbital moments against measurements.", "The remaining notes are on the crystal's structure and ground state.", "r²SCAN can make the volume of a compound of divalent Eu 5% too small.", "r²SCAN puts europium's filled 4f states too high, so the real gap may be much wider than r²SCAN's.", "r²SCAN can choose the wrong magnetic order, or give one to a crystal that really has none."], "caution": "The crystal's structure or ground state is in some doubt; see the notes after the results.", "structure": {"cell": {"a": 4.18, "c": 7.31}, "sites": [["Sr", "1a", 0, 0, 0], ["Eu", "1b", 0.5, 0.5, 0.3721], ["H", "2c", 0.5, 0, 0.1894], ["Br", "1a", 0, 0, 0.5305], ["Br", "1b", 0.5, 0.5, 0.8368]], "relaxed_in": "r²SCAN", "starting_structure": "a calculated one from the Open Quantum Materials Database"}, "values": {"anisotropy_constant_MJ_per_m3": 0.51, "anisotropy_energy_meV_per_magnetic_atom": 0.41, "easy_axis": "c", "direction_is_clear_of_the_known_error": true, "anisotropy_field_T": 2.0, "magnetic_hardness_parameter": 1.26, "bound_on_the_energy_product_kJ_per_m3": 81, "spin_magnetisation_T": 0.64, "orbital_moments_μB": {"spins along c": {"Eu": -0.022}, "spins along a": {"Eu": -0.013}}}, "ground_state": {"method": "r²SCAN", "program": "dft", "energy_above_hull_meV_per_atom": 2, "magnetic_order": "ferromagnetic", "kind_of_order_is_decided_in_this_method": false}, "notes_on_the_results": {"notes": ["Spin–orbit coupling is added to the collinear state by second variation, and then self-consistently. In r²SCAN the spin moments within atomic spheres are Eu 6.75 μB. Without spin–orbit coupling, and on a rough k-mesh, the gap is about 1.0 eV. With the coupling, the narrowest in the self-consistent runs is 0.70 eV.", "The easy axis is c. Spins at right angles to it, along a, cost 0.41 meV per magnetic atom more, so K = 0.51 MJ/m³.", "In meV per magnetic atom, the energy along a less that along c is made of +0.50 from spin–orbit coupling in second variation, +0.03 from making it self-consistent and −0.12 from the dipolar fields between the atoms (without a sample's shape). Half the change in each element's spin–orbit energy is Sr +0.00, Eu +0.53, H +0.00, Br −0.01. That splits what two elements cause together equally between them, and would add up to the first part if second order were exact.", "Orbital moments are means over a site's atoms, projected on orthogonalised (Löwdin) atomic orbitals, in second variation, and positive where parallel to the atom's spin.", "The dipolar part is summed over the spin density of the run without spin–orbit coupling. It leaves out each atom's field on itself, taking an atom to be all the points that lie nearest to it.", "In its projected form, r²SCAN sees the spin density only along the direction that is being tested, so a tilt of the spins away from that direction has no exchange field.", "The finest k-mesh has 1,024 points, with a smearing of 0.05 eV. The directions are compared by their free energies at that smearing. The PAW data and the cutoff, of 561 eV, are the defaults of the DFT code.", "The remaining notes are on the crystal's structure and ground state.", "The magnetic order is undecided, since the lowest states are too close to rank with confidence.", "The gap depends on the order: in r²SCAN and on the same k-points, another state, with opposed spins and no net moment, has a gap that is 0.08 eV wider."]}, "run_times": {"this_property": ["r²SCAN single point (6 atoms, 128 k-points, spin-polarised): 8 s on 8 vCPUs (Intel Xeon).", "NumPy and SciPy, dipolar sum over the spin density: 2 s on 8 vCPUs (Intel Xeon).", "r²SCAN single point with force-theorem magnetic anisotropy, continued from the converged state, 2 runs (6 atoms, 128 k-points, spin-polarised): 16 s and 44 s (1,024-point k-mesh for the non-self-consistent bands) on 8 vCPUs (Intel Xeon).", "r²SCAN+SOC single point, 2 runs (6 atoms, 1,024 k-points, non-collinear): 42 s to 1.7 min each on 8 vCPUs (Intel Xeon).", "Together these used 29 vCPU-minutes."]}}